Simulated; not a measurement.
{"property": "migration barrier of a dopant or an impurity", "host": "AlN", "host_structure": "wurtzite", "guest": "He", "defect": "interstitial He", "charge": 0, "unpaired_electrons": 0, "choice_of_charge": "Only this charge was tried. It needn't be the stable one at a given Fermi level.", "definition": "The highest point of the lowest path that was found on which the guest can travel without end in at least one direction, counted from the defect's lowest form (a form is a relaxed local minimum), at a fixed charge and spin. As for diffusion in equilibrium, the path needn't pass through that form, though a guest that starts there has to get out of it first. The guest may take a host atom's site while that atom stays beside it (within 3.3 Å for the lowest form, unless the path has a lower one, and about 4.7 Å on the way, or 0.3 Å more in the larger cell). It leaves out the energy to form the defect, and any trapping at others.", "method": "Plane-wave PAW DFT in our DFT code, on the host's r²SCAN lattice, with the supercell fixed and all atoms free. Forms were relaxed from many starts and joined by climbing-image elastic bands, in r²SCAN at 420 eV, in 96 sites with one mean-value k-point. The search then went on from its low forms and hops in 300 sites with the Γ point. In all it took 42 relaxations and 18 bands in r²SCAN. r²SCAN's barrier is from single points on the deciding structures, at 520 eV with one mean-value k-point. HSE06's adds to each of those the change from r²SCAN to HSE06 in the 96-site cell, where both relaxed the forms and the bands. HSE06 had no search of its own. The barrier has no spin polarisation. Single points at 420 eV, with the searches' k-points, then tested the lowest form and the highest saddle against r²SCAN's triplet and, if that lay under 2.5 eV above, against a start with opposite spins. Warnings about magnetism can come from those. There is no zero-point, thermal, spin–orbit or added dispersion term.", "known_errors": "Against measured barriers of interstitials, r²SCAN missed 13 in covalent semiconductors, mostly silicon, by 0.11 eV on average (at worst 0.75 too low); 5 of H, Li and He in TiO₂, SnO₂ and In₂O₃ by 0.42 eV on average (at worst 1.15 too low); and 10 loosely measured ones, most in nitrides, by 0.43 eV on average (at worst 1.15 too low). HSE06 did about as well. None was of a halogen or in HfO₂, ZrO₂ or Al₂O₃, and a measured barrier can include trapping or be along a harder direction. The search can miss a lower form or path. A second one, with other random starts and twice the effort, moved 3 of 97 barriers by over 0.1 eV. VASP, on the same structures, came within 0.02 eV of 18 r²SCAN barriers of closed-shell defects in hosts with a gap, on average, and 0.11 at worst.", "migration_barrier_eV": {"r2SCAN": 1.76, "HSE06": 1.74}, "r2SCAN_barrier_is_for_travel": "along [0 0 1]", "directions": {"about": "These are r²SCAN's as relaxed, and those by extent count from form A. Directions and planes are in the conventional cell, and stand for their equivalents, which together may span more dimensions than one path does. All but the lowest had a lighter search, and so are upper bounds.", "r2SCAN_barriers_by_extent_of_travel_eV": {"along [0 0 1]": 1.76, "in all three dimensions": 2.12}}, "path": {"about": "Structures and energies here are r²SCAN's as relaxed, before the final single points, and energies count from form A. A letter stands for all of a form's copies by symmetry, and a hop may be taken either way. Up to five of the lowest forms are listed, with those on the path. Other atoms than those named may lie well off their sites.", "forms": {"A": {"r2SCAN_energy_eV": 0.0, "is": "He between the sites. Nearest to the guest are 3 Al at 1.99 Å and 6 N at 2.14 to 2.27 Å."}, "B": {"r2SCAN_energy_eV": 1.97, "is": "He between the sites. Nearest to the guest are 1 Al at 1.54 Å and 4 N at 1.81 to 2.01 Å."}}, "hops": [{"hop": 1, "between": ["A", "A"], "largest_moves": "He by 2.5 Å", "r2SCAN_energies_along_it_eV": [0.0, 0.84, 1.76, 1.28, 0.33, 0.0], "is_the_highest": true}], "a_sequence_of_hops_that_repeats": [1], "at_the_highest_saddle": "Nearest to the guest are 3 N at 1.91 Å and 3 Al at 1.92 Å."}, "r2SCAN_as_relaxed_by_sites_in_the_supercell_eV": {"96": 1.78, "300": 1.76, "96, for the larger cell's form and saddle": 1.78}, "structures": {"about": "The cells are the host's r²SCAN ones. The atoms are those within 4.5 Å of the guest, in Å from it, as r²SCAN relaxed them. The saddle needn't lie beside the lowest form.", "space_group": "P6_3mc (186)", "conventional_cell_ang": [[3.107, 0.0, 0.0], [-1.553, 2.69, 0.0], [0.0, 0.0, 4.978]], "supercell_ang": [[0.0, 0.0, 14.935], [15.533, 0.0, 0.0], [-7.767, 13.452, 0.0]], "lowest_form": ["He 0.00 0.00 0.00", "Al -1.58 -0.92 -0.79", "Al 0.00 1.83 -0.79", "Al 1.59 -0.91 -0.79", "N 0.00 1.82 1.14", "N -1.57 -0.91 1.14", "N 1.57 -0.91 1.14", "N -1.56 0.90 -1.37", "N 0.00 -1.81 -1.37", "N 1.56 0.90 -1.37", "Al -1.56 0.90 1.73", "Al 0.00 -1.81 1.73", "Al 1.56 0.90 1.73", "Al -3.11 1.80 -0.78", "Al 0.00 -3.59 -0.78", "Al 3.11 1.80 -0.78", "Al -1.56 0.90 -3.26", "Al 1.56 0.90 -3.26", "Al 0.00 -1.80 -3.26", "N -3.11 1.80 1.13", "N 0.00 -3.59 1.13", "N 3.11 1.80 1.13", "N -3.12 -1.80 -1.37", "N 0.00 3.61 -1.37", "N 3.12 -1.80 -1.37", "Al -3.12 -1.80 1.72", "Al 0.00 3.60 1.72", "Al 3.12 -1.80 1.72", "N -1.55 0.90 3.62", "N 0.00 -1.80 3.62", "N 1.55 0.90 3.62", "N -1.55 -0.90 -3.85", "N 1.56 -0.90 -3.85", "N 0.00 1.80 -3.85"], "highest_saddle": ["He 0.00 0.00 0.00", "N -1.65 0.95 -0.07", "N 1.65 0.95 -0.07", "N 0.00 -1.90 -0.07", "Al 0.00 1.85 0.50", "Al -1.61 -0.93 0.50", "Al 1.61 -0.93 0.50", "Al -1.58 0.91 -1.97", "Al 1.58 0.91 -1.97", "Al 0.00 -1.83 -1.97", "N 0.00 1.80 2.40", "N -1.56 -0.90 2.40", "N 1.56 -0.90 2.40", "N 0.00 1.79 -2.55", "N -1.55 -0.90 -2.55", "N 1.55 -0.90 -2.55", "Al -1.56 0.90 2.98", "Al 1.56 0.90 2.98", "Al 0.00 -1.80 2.98", "N 0.00 3.62 -0.08", "N -3.14 -1.81 -0.08", "N 3.14 -1.81 -0.08", "Al -3.16 1.82 0.52", "Al 3.16 1.82 0.52", "Al 0.00 -3.65 0.52", "Al 0.00 3.60 -1.98", "Al 3.11 -1.80 -1.98", "Al -3.11 -1.80 -1.98", "N -3.12 1.80 2.42", "N 3.12 1.80 2.42", "N 0.00 -3.60 2.42", "N 3.12 1.80 -2.58", "N -3.12 1.80 -2.58", "N 0.00 -3.61 -2.58"]}, "warnings_in_any_run_including_those_set_aside": {"cutoff_below_recommended": "The cutoff of 420 eV is below the recommended 700 eV.", "lost_moment": "An atom or the cell lost its initial magnetic moment."}, "run_times": ["a first look at one charge, with several r²SCAN relaxations side by side, in our DFT code (97 atoms): 98 s on 16 vCPUs (AMD EPYC).", "a stretch of the search, which is many r²SCAN relaxations and elastic bands, in our DFT code, 2 runs (97 to 301 atoms): 532 to 879 s each on 16 vCPUs (AMD EPYC).", "r²SCAN single point, in our DFT code, 2 runs (97 atoms): 12 to 16 s each on 16 vCPUs (AMD EPYC).", "r²SCAN single point, at the higher cutoff and on the finer mesh, in our DFT code, 2 runs (301 atoms): 46 to 47 s each on 16 vCPUs (AMD EPYC).", "relaxations in r²SCAN and then in HSE06, in our DFT code (97 atoms): 90 s on 16 vCPUs (AMD EPYC).", "elastic bands in r²SCAN and then in HSE06, with their ends' relaxations, in our DFT code (97 atoms): 282 s on 16 vCPUs (AMD EPYC).", "HSE06 single point, in our DFT code (97 atoms): 71 s on 16 vCPUs (AMD EPYC).", "r²SCAN single points that test a closed shell against spin-polarised states, in our DFT code, 3 runs (97 to 301 atoms): 35 to 127 s each on 16 vCPUs (AMD EPYC)."]}